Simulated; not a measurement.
{"formula": "BiSbO4", "space_group": "C2/c", "property": "spin–orbit splittings at the band edges", "method": {"name": "r²SCAN with spin–orbit coupling", "program": "dft", "known_error": "In our tests on 11 semiconductors with no atom heavier than tellurium, r²SCAN's split-off energies were typically 5% under the measured ones (in Carrier and Wei, arXiv:cond-mat/0403409), while its gaps are usually too narrow, and its spin splittings have had only one test against measurement (Sakano et al., arXiv:1205.3005)."}, "notes": ["The bands, and so the gap, were made self-consistent with spin–orbit coupling, with no atom moved.", "The crystal has an inversion, which with time reversal keeps every level twofold, so no band's spins are split.", "Coordinates of k are in the reciprocal axes of the conventional cell.", "The remaining notes are on the crystal's structure and ground state.", "With spin–orbit coupling a gap in r²SCAN is usually too narrow, so it needn't be nearer the real one than the gap without."], "structure": {"cell": {"a": 12.055, "b": 4.917, "c": 5.508, "beta": 104.95}, "sites": [["Bi", "4e", 0, 0.2379, 0.25], ["Sb", "4c", 0.25, 0.25, 0], ["O", "8f", 0.0963, 0.0921, 0.9614], ["O", "8f", 0.1879, 0.46, 0.6829]], "relaxed_in": "r²SCAN", "starting_structure": "a measured one from the Crystallography Open Database"}, "values": {"r²SCAN_gap_without_the_coupling_eV": 3.36, "r²SCAN_gap_with_the_coupling_eV": 3.17, "valence_top_at": "Γ", "conduction_bottom_at": "near k = (0.7, 0, 0.01)", "valence_spin_splitting_meV": 0, "valence_spin_splitting_coefficient_α_eV_Å": 0, "conduction_spin_splitting_meV": 0, "conduction_spin_splitting_coefficient_α_eV_Å": 0}, "ground_state": {"method": "r²SCAN", "program": "dft", "energy_above_hull_meV_per_atom": 0, "magnetic_order": "none"}, "notes_on_the_results": {"notes": ["Without the coupling, neither edge is a threefold level that lies clear of the other bands, so no split-off energy is given.", "The remaining notes are on the crystal's structure and ground state.", "Without spin–orbit coupling, a wide gap in r²SCAN of an oxide of Bi is typically within about 10% of the measured edge of absorption."]}, "run_times": {"this_property": ["r²SCAN+SOC single point with band energies (12 atoms, 60 k-points, with a search for the band edges): 3.2 min on 16 vCPUs (Intel Xeon)."]}}